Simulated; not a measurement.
{"formula": "VPd3", "space_group": "I4/mmm", "property": "Bader charges", "method": {"name": "r²SCAN, with Bader's analysis of the density", "program": "our DFT code", "known_error": "In our tests on over 100 crystals, our DFT code's and VASP's mean charges of an element differed by 0.01 e in the median, and by about 0.3 e at most, in perchlorates, where our DFT code's match a calculation with all the electrons."}, "notes": ["A Bader charge is not an oxidation state: in a salt it's usually smaller, and in an alloy it also counts how the atoms share the space.", "Our own script averages the atoms' charges, and gives any maximum of the density on a bond between two like atoms of a non-metal or metalloid to those atoms.", "Electrons between the atoms, as in an electride, count as an atom's unless the density has a maximum there.", "The remaining notes are on the crystal's structure and ground state.", "r²SCAN can give a metal moments that are too large, or that the real one lacks, and can choose the wrong order."], "structure": {"cell": {"a": 3.849, "c": 7.826}, "sites": [["V", "2a", 0, 0, 0], ["Pd", "2b", 0, 0, 0.5], ["Pd", "4d", 0, 0.5, 0.25]], "relaxed_in": "r²SCAN", "starting_structure": "a measured one from the Crystallography Open Database"}, "values": {"mean_charges_e": {"V": 1.28, "Pd": -0.43}, "mean_basin_volumes_Å3": {"V": 10.1, "Pd": 16.0}}, "ground_state": {"method": "r²SCAN", "program": "our DFT code", "energy_above_hull_meV_per_atom": 0, "magnetic_order": "antiferromagnetic"}, "run_times": {"this_property": ["Our DFT code, r²SCAN single point with Bader charges (8 atoms, 810 k-points, spin-polarised): 19 s on 16 vCPUs (AMD EPYC)."]}}